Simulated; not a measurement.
{"formula": "HfTa8Nb2", "space_group": "C2/m", "property": "orbital make-up of the electronic states", "method": {"name": "r²SCAN, with Löwdin's projections of the states", "program": "our DFT code", "known_error": "In our tests on 61 crystals, our DFT code and VASP agreed within 0.05 eV on a centre and 1 point on a share nine times in ten, but another choice of orbitals often changes a share by 10 to 60% of itself, and typically moves a centre by 0.1 eV, or by 0.3 for an early metal's d and 0.7 for a metal's p."}, "notes": ["Our DFT code projects the states on free atoms' orbitals, made orthogonal by Löwdin's method, and our own script averages over energy, so counts and shares are approximate.", "A shell's centre is the mean energy of the middle 80% of its filled states, over all its element's atoms, and its marks are the means around their 10% and 90% points. Its count includes its share of the bonds, so a formally empty shell has one too.", "Energies are from the Fermi level, and states are counted down to −17 eV. A shell may have gaps between its marks, so its centre is a mean and needn't be a level. Weight in a distant band can pull a mark far out, and the centre too.", "Densities of states are of both spins, and are converged to about 5%, except beside narrow peaks and in dips. Those at the Fermi level are averaged over about 0.1 eV, so beside a steep edge they take in its tail.", "The rest of the states lies in shells that aren't named, such as most elements' outer s, or in no orbital, as between the atoms. Most metals' empty p shells aren't projected on, so their neighbours' counts and shares take in part of that weight.", "These states are calculated without spin–orbit coupling, which would split Hf 5d and Ta 5d."], "structure": {"cell": {"a": 16.976, "b": 3.317, "c": 7.447, "beta": 105.27}, "sites": [["Hf", "2a", 0, 0, 0], ["Ta", "4i", 0.0916, 0, 0.451], ["Ta", "4i", 0.1821, 0, 0.9071], ["Ta", "4i", 0.3574, 0, 0.815], ["Ta", "4i", 0.4537, 0, 0.2854], ["Nb", "4i", 0.2738, 0, 0.3649]], "relaxed_in": "r²SCAN", "starting_structure": "a calculated one from the Alexandria database"}, "values": {"filled_shells": {"Hf 5d": {"electrons_per_atom": 3.1, "centre_eV": -1.65, "lower_mark_eV": -3.8, "upper_mark_eV": -0.2}, "Ta 5d": {"electrons_per_atom": 4.0, "centre_eV": -1.68, "lower_mark_eV": -3.6, "upper_mark_eV": -0.3}, "Nb 4d": {"electrons_per_atom": 4.3, "centre_eV": -1.73, "lower_mark_eV": -3.6, "upper_mark_eV": -0.3}}, "states_at_the_fermi_level_per_eV_per_atom": 1.34, "mean_states_per_eV_per_atom_in_ranges_from_the_fermi_level": {"−1.5 to 0 eV": 1.54, "−0.3 to 0 eV": 1.54, "0 to 0.3 eV": 1.18, "0 to 1.5 eV": 0.66}, "shares_at_the_fermi_level_percent": {"Ta 5d": 61, "Nb 4d": 15, "Hf 5d": 8, "the rest": 15}, "states_at_the_fermi_level_per_eV_per_atom_of_its_element": {"Hf 5d": 1.23, "Ta 5d": 1.12, "Nb 4d": 1.12}}, "ground_state": {"method": "r²SCAN", "program": "our DFT code", "energy_above_hull_meV_per_atom": 46, "magnetic_order": "none"}, "notes_on_the_results": {"notes": ["Within 1.5 eV of the Fermi level the density of states, per eV and atom and averaged over about 0.1 eV, is highest (2.06) at −1.40 eV. It stays above half of that from −1.68 to +0.33 eV, which reaches beyond those 1.5 eV. Within 1.5 eV of the Fermi level it is lowest (0.28) at +1.35 eV."]}, "run_times": {"this_property": ["Our DFT code, r²SCAN single point with density of states (11 atoms, 605 k-points, 3,600-point k-mesh for the density of states): 2.4 min on 16 vCPUs (Intel Xeon)."]}}